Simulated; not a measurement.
{"property": "core-level binding energies and their shifts (XPS)", "surface": "bare NiAl(110)", "species": "Mo(CO)6 (hexacarbonylmolybdenum), adsorbed whole. 2 of its C are each bonded to 1 Al and 1 Ni of the surface; 2 of its O are each bonded to 1 Al of the surface.", "structure_from": "r²SCAN+rVV10 in our DFT code relaxed it, after a search with a learned potential. It's the lowest structure found in which the adsorbate stays whole, but the search also met a lower product of a reaction. In that functional it lies at -1.02 eV from the clean slab and the free adsorbate.", "series": ["Core levels after adsorption of the metal carbonyls on bare NiAl(110), changing the metal", "Core levels after adsorption of compounds of Mo on bare NiAl(110), changing the ligands", "Core levels after adsorption of Mo(CO)6 on bare silicides and aluminides, changing the compound"], "slab": "The slab was cut from the bulk crystal, with 4 atomic layers. The lowest 2 are held at the bulk's places. Here its cell has 32 Ni, 32 Al, Mo, 6 C and 6 O in all, on 0.92 nm², which makes 1.08 of the added species per nm².", "definition": "A binding energy is the energy that takes one electron out of that atom's core shell, with the other electrons relaxed and the nuclei held, as in the main line of an X-ray photoelectron spectrum (XPS). It counts from the Fermi level. For a shift from a gas, the clean face's work function is added. A shift is this line less the other, so that a positive one is a higher binding energy. Its initial-state part is the change in the depth of the shell's Kohn–Sham level without a hole, and its final-state part is the rest, which is negative where the hole is better screened. Satellites, multiplets and vibrations are left out.", "method": "Plane-wave PAW DFT in VASP 6.6.1, in r²SCAN, RPBE and PBEsol, all on that one structure, with a cutoff of 450 eV, real-space projectors, Gaussian smearing of 0.15 eV, a Γ-centred 3×3 mesh, and the Coulomb kernel cut off across the vacuum. The PAW files are Ni, Al_GW, Mo_sv, C and O. Each energy is the difference of two self-consistent total energies, with and without the hole (ΔSCF). The hole is spherical and has no spin, and the rest of the core is frozen. The runs have no spin. The electron goes to the Fermi level. Our own classical correction, for a charge and its mirror image with the calculated dipole, takes out the repulsion of the hole's periodic images. Charges are Bader's, from critic2, and count the hole's own. They're only a rough guide to a shift, since a hole makes its atom's basin swell, and the border between two atoms of one element moves easily. So a species' gain of Bader electrons overstates what the hole draws from the slab, most of all where its atom is bonded to the surface. A bond here is a distance within about 0.4 Å of the sum of two covalent radii.", "scale": "The calculation gives only differences, so each functional is made to match one measured line of each element, which no shift depends on: Mo 3d5/2 at 227.9 eV from the Fermi level in molybdenum (as given by the X-Ray Data Booklet); O 1s at 539.9 eV in H2O gas (as given by Ozaki et al., 2016); C 1s at 290.84 eV in CH4 gas (as given by Wang and Chong, 2025); Al 2p3/2 at 72.7 eV from the Fermi level in aluminium (as given by Preobrajenski et al., 2021); Ni 2p3/2 at 852.8 eV from the Fermi level in NiAl (as given by Hsu et al., 1988).", "known_errors": "Our lab check was on faces of metals, clean and with atoms or small molecules. r²SCAN missed 19 measured shifts of the substrate's own top atoms by 0.07 eV on average, or 20% of their mean size (RPBE by 0.06 eV and PBEsol by 0.06 eV), and by 0.1 at most, and had the right sign in 15 of the 15 of 0.2 eV or more. It missed 34 binding energies by 0.20 eV on average, or 0.05% (RPBE by 0.26 eV and PBEsol by 0.27 eV), and by 0.7 at most. In a change of those from one species or surface to another it missed by 0.29 eV, or 23% of the changes' mean size. That met our own marks. It had no case like this one, with such a species on this sort of substrate, so these values' errors may be larger. A transition metal's own line in a compound is less sure: r²SCAN missed 6 measured shifts of Ti, Cr, Fe and Co between gases by 0.45 eV on average, or 18% (HSE06 by 0.30 eV). The scale of Mo and Al is set in a metallic crystal, and carries over to other materials less well. On such scales r²SCAN's binding energies of gases were off from measurements by -0.1 to +0.1 eV for Sn, -1.2 to -0.3 eV for Ti, -1.1 to -0.3 eV for Cr, +0.3 to +0.4 eV for Fe and +0.2 to +0.9 eV for Co (at most 0.3%), and no other element was tested. A distance between such a line and another element's has that error too, and shifts between like compounds should be surer. On the molecules by which we chose the PAW files, r²SCAN's shifts differed on average from those of all-electron PySCF, whose whole core relaxes, by 0.17 eV for Mo (3%; 4 molecules; 0.04 eV in the final-state part alone), 0.03 eV for O (2%; 8 molecules; 0.05 eV in the final-state part alone), 0.05 eV for C (1%; 10 molecules; 0.03 eV in the final-state part alone), 0.15 eV for Al (6%; 6 molecules; 0.09 eV in the final-state part alone) and 0.08 eV for Ni (8%; 3 molecules; 0.23 eV in the final-state part alone). In tests on Al, Cu or Ru, a line moved by 0.02 eV on average and 0.07 at most with the holes twice as far apart, at the same coverage (6 holes, in PBEsol); by 0.01 eV on average and 0.02 at most with a finer k-mesh (6 holes, in PBEsol); by 0.04 eV on average and 0.14 at most with a cutoff of 600 eV and exact projectors (6 holes, in r²SCAN). At the top of a tall species the holes' distance moved one by 0.11 eV. No thicker slab of a metal was tested. No shift of a surface species from a free molecule was checked against measurements, and such a one also has the error of the face's vacuum level. The lines are for this coverage, and include the field of the species in the other cells. In three PBEsol tests outside metals, a quarter of the coverage moved a line by 0.14 to 0.37 eV, or 14 to 27% of the species' change to the vacuum level. A line also depends on its structure: bonds 0.02 Å shorter moved one molecule's Hf 4f by 0.22 eV.", "substrate": {"about": "Its own lines are of a hole in a supercell of 128 atoms of the bulk crystal, at the slab's calculated lattice. The scales' crystals have lattices of their own, so even a pure metal's line can differ a little from the one that sets its scale.", "binding_energy_eV": {"Ni 2p3/2": {"r²SCAN": 852.87, "RPBE": 852.87, "PBEsol": 852.87}, "Al 2p3/2": {"r²SCAN": 72.42, "RPBE": 72.48, "PBEsol": 72.46}}, "clean_face's_work_function_eV": {"r²SCAN": 4.83, "RPBE": 4.62, "PBEsol": 4.81}, "work_function_with_the_species_in_r²SCAN_eV": 4.82}, "lines": [{"line": "Mo 3d5/2", "atom": "Mo1", "which_is": "Mo in Mo(CO)6, bonded to 6 C", "atoms_like_it_with_itself": 1, "bond_lengths_ang": {"C": [2.01, 2.01, 2.07, 2.07, 2.22, 2.22]}, "height_over_the_clean_face's_outermost_heavy_atom_ang": 2.5, "binding_energy_eV": {"r²SCAN": 228.6, "RPBE": 228.58, "PBEsol": 228.52}, "shifts": [{"from": "free Mo(CO)6's Mo bonded to 6 C", "eV": {"r²SCAN": -1.42, "RPBE": -1.52, "PBEsol": -1.46}, "initial-state_part_in_r²SCAN_eV": 0.89, "final-state_part_in_r²SCAN_eV": -2.31}], "in_r²SCAN": {"bader_charge_without_and_with_the_hole_e": [1.33, 1.01], "species'_gain_of_bader_electrons_with_the_hole": 0.92, "correction_for_the_hole's_images_already_included_eV": -0.02}}, {"line": "O 1s", "atom": "O2", "which_is": "O in Mo(CO)6, bonded to C, and to Al of the surface", "atoms_like_it_with_itself": 2, "bond_lengths_ang": {"C": [1.24], "surface Al": [1.98]}, "height_over_the_clean_face's_outermost_heavy_atom_ang": 2.0, "binding_energy_eV": {"r²SCAN": 531.67, "RPBE": 531.63, "PBEsol": 531.77}, "shifts": [{"from": "free Mo(CO)6's O bonded to C", "eV": {"r²SCAN": -3.29, "RPBE": -3.32, "PBEsol": -3.21}, "initial-state_part_in_r²SCAN_eV": -0.49, "final-state_part_in_r²SCAN_eV": -2.8}], "in_r²SCAN": {"bader_charge_without_and_with_the_hole_e": [-1.31, -0.84], "species'_gain_of_bader_electrons_with_the_hole": 0.93, "correction_for_the_hole's_images_already_included_eV": 0.0}}, {"line": "C 1s", "atom": "C3", "which_is": "C in Mo(CO)6, bonded to O and Mo, and to Ni and Al of the surface", "atoms_like_it_with_itself": 2, "bond_lengths_ang": {"O": [1.24], "Mo": [2.22], "surface Ni": [1.81], "surface Al": [2.31]}, "height_over_the_clean_face's_outermost_heavy_atom_ang": 1.6, "binding_energy_eV": {"r²SCAN": 285.44, "RPBE": 285.37, "PBEsol": 285.59}, "shifts": [{"from": "free Mo(CO)6's C bonded to O and Mo", "eV": {"r²SCAN": -3.14, "RPBE": -3.07, "PBEsol": -3.0}, "initial-state_part_in_r²SCAN_eV": 0.47, "final-state_part_in_r²SCAN_eV": -3.61}], "in_r²SCAN": {"bader_charge_without_and_with_the_hole_e": [0.42, -0.32], "species'_gain_of_bader_electrons_with_the_hole": 1.15, "correction_for_the_hole's_images_already_included_eV": 0.0}}, {"line": "O 1s", "atom": "O4", "which_is": "O in Mo(CO)6, bonded to C", "atoms_like_it_with_itself": 4, "bond_lengths_ang": {"C": [1.14]}, "height_over_the_clean_face's_outermost_heavy_atom_ang": 3.3, "binding_energy_eV": {"r²SCAN": 532.74, "RPBE": 532.66, "PBEsol": 532.75}, "shifts": [{"from": "free Mo(CO)6's O bonded to C", "eV": {"r²SCAN": -2.22, "RPBE": -2.29, "PBEsol": -2.24}, "initial-state_part_in_r²SCAN_eV": 0.2, "final-state_part_in_r²SCAN_eV": -2.42}], "in_r²SCAN": {"bader_charge_without_and_with_the_hole_e": [-1.13, -0.73], "species'_gain_of_bader_electrons_with_the_hole": 0.92, "range_of_the_like_atoms'_initial-state_shifts_from_this_one_eV": [-0.03, 0.1], "correction_for_the_hole's_images_already_included_eV": -0.01}}, {"line": "C 1s", "atom": "C5", "which_is": "C in Mo(CO)6, bonded to O and Mo", "atoms_like_it_with_itself": 4, "bond_lengths_ang": {"O": [1.14], "Mo": [2.07]}, "height_over_the_clean_face's_outermost_heavy_atom_ang": 2.8, "binding_energy_eV": {"r²SCAN": 286.23, "RPBE": 286.04, "PBEsol": 286.26}, "shifts": [{"from": "free Mo(CO)6's C bonded to O and Mo", "eV": {"r²SCAN": -2.35, "RPBE": -2.4, "PBEsol": -2.33}, "initial-state_part_in_r²SCAN_eV": 0.35, "final-state_part_in_r²SCAN_eV": -2.7}], "in_r²SCAN": {"bader_charge_without_and_with_the_hole_e": [0.84, 0.2], "species'_gain_of_bader_electrons_with_the_hole": 0.99, "range_of_the_like_atoms'_initial-state_shifts_from_this_one_eV": [0.0, 0.13], "correction_for_the_hole's_images_already_included_eV": 0.0}}, {"line": "Al 2p3/2", "atom": "Al6", "which_is": "surface Al bonded to 6 Ni and 3 Al, and to O and C of the species", "atoms_like_it_with_itself": 2, "bond_lengths_ang": {"Ni": [2.4, 2.49, 2.55, 2.56, 2.58, 2.59], "Al": [2.8, 2.89, 2.99], "species O": [1.98], "species C": [2.31]}, "height_over_the_clean_face's_outermost_heavy_atom_ang": 0.1, "binding_energy_eV": {"r²SCAN": 73.01, "RPBE": 73.02, "PBEsol": 72.99}, "shifts": [{"from": "the substrate's own line", "eV": {"r²SCAN": 0.58, "RPBE": 0.55, "PBEsol": 0.54}, "initial-state_part_in_r²SCAN_eV": 0.62, "final-state_part_in_r²SCAN_eV": -0.04}], "in_r²SCAN": {"bader_charge_without_and_with_the_hole_e": [1.83, 0.47], "correction_for_the_hole's_images_already_included_eV": 0.0}}, {"line": "Ni 2p3/2", "atom": "Ni7", "which_is": "surface Ni bonded to 6 Al and 4 Ni, and to C of the species", "atoms_like_it_with_itself": 2, "bond_lengths_ang": {"Al": [2.47, 2.49, 2.54, 2.56, 2.56, 2.57], "Ni": [2.84, 2.86, 2.88, 3.05], "species C": [1.81]}, "height_over_the_clean_face's_outermost_heavy_atom_ang": 0.0, "binding_energy_eV": {"r²SCAN": 853.61, "RPBE": 853.55, "PBEsol": 853.53}, "shifts": [{"from": "the substrate's own line", "eV": {"r²SCAN": 0.73, "RPBE": 0.68, "PBEsol": 0.66}, "initial-state_part_in_r²SCAN_eV": 0.72, "final-state_part_in_r²SCAN_eV": 0.01}], "in_r²SCAN": {"bader_charge_without_and_with_the_hole_e": [-1.22, -0.58], "correction_for_the_hole's_images_already_included_eV": 0.0}}], "agreement_of_the_functionals": {"shifts_whose_sign_they_agree_on": 7, "shifts_whose_sign_they_disagree_on": 0, "their_mean_span": "0.09 eV, or 4% of the shifts' mean size"}, "clean_face's_top_atoms'_binding_energies_in_r²SCAN_eV": ["Al bonded to 6 Ni and 4 Al, 0.0 Å deep: 72.25", "Ni bonded to 6 Al and 4 Ni, 0.2 Å deep: 852.50", "Al bonded to 8 Ni and 6 Al, 2.1 Å deep: 72.27", "Ni bonded to 8 Al and 6 Ni, 2.1 Å deep: 852.83"], "structure": {"about": "In Å, with z along the outward normal. The atoms with lines are numbered, and the rest of the species and the slab's nearest atoms follow.", "cell_ang": [[11.43, 0.0, 0.0], [-5.715, 8.082, 0.0], [0.0, 0.0, 22.0]], "atoms": ["Mo1 0.00 0.00 0.00", "O2 -2.68 1.62 -0.54", "C3 -1.88 0.76 -0.90", "O4 -0.63 -3.02 0.80", "C5 -0.41 -2.00 0.34", "Al6 -2.96 2.10 -2.44", "Ni7 -1.54 -0.02 -2.50", "C 1.86 -0.81 -0.91", "O 2.65 -1.68 -0.54", "C -1.32 0.17 1.50", "O -2.07 0.23 2.36", "C 1.36 -0.12 1.47", "O 2.13 -0.14 2.31", "C 0.40 2.01 0.29", "O 0.62 3.03 0.75", "Ni 1.51 -0.04 -2.51", "Al 2.93 -2.17 -2.44", "Ni -4.37 4.02 -2.76", "Al -2.88 -0.03 -4.58", "Ni -1.37 3.99 -2.76", "Al -2.93 -2.08 -2.54", "Al -0.05 -2.08 -2.55", "Ni -4.30 1.99 -4.60", "Al 0.02 2.01 -2.55", "Al -0.01 -0.03 -4.57", "Ni -4.37 -0.04 -2.73", "Ni -1.46 1.97 -4.55", "Al -5.76 2.01 -2.50", "Ni -1.45 -2.01 -4.58", "Al -2.87 4.01 -4.61", "Ni -7.09 -0.03 -2.73", "Al 2.90 2.02 -2.54"]}, "run_times": ["the ground state of a slab in VASP, in PBEsol and then RPBE and then r²SCAN (77 atoms): 1,159 s on 16 vCPUs (AMD EPYC).", "a core hole of a slab in VASP, in PBEsol and then RPBE and then r²SCAN, 7 runs (77 atoms): 929 to 1,994 s each on 16 vCPUs (AMD EPYC, Intel Xeon)."]}